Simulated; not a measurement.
{"material": "K on InAlP₂(110)", "family": "semiconductors under one contact", "design": {"semiconductor": "InAlP2", "face": "(110)", "contact": "K"}, "name": "K on InAlP₂(110)", "semiconductor": "InAlP2", "semiconductor_face": "(110)", "contact": "K", "contact_structure": "bcc", "contact_space_group": "Im-3m", "spin": "none, so any magnetic order is left out", "terminating_element": null, "segregated_element": null, "method": "Periodic cells of alternating semiconductor and contact, each with two interfaces and its own orientation of the contact, which takes the strain. The learned potential PET-MAD chose each cell's endings and arrangement. Our DFT code then relaxed all but the semiconductor's middle in r²SCAN (PAW, 480 eV). A barrier joins r²SCAN's Fermi level to the bulk's HSE06 band edges through the electrostatic potential in that middle, with spin–orbit coupling in the valence edge. It and the interface energy are means of the cell's two interfaces. The interface energy is against the bulk semiconductor and the strained contact, whose strain energy is the learned potential's, at the chemical potentials given, which are in the middle of any range that is left free, and against the pure element for any added atoms. That with no reservoir has each cell at the potentials that favour it least, of those that the two crystals allow with the difference between the two mixed elements held as given. A relaxation has settled once its forces are under 0.12 eV/Å and the next step promises under 0.03 eV, or once they are under 0.35 eV/Å and two steps have gained under 0.03 eV.", "check_against_measurements": {"summary": "The calculated electron barriers were compared with 84 published values, for cleanly laid metals and a few silicides on 16 semiconductors, and their difference between two semiconductors under one contact was 0.42 eV off (root mean square), or 0.38 eV without two partly finished cases. Diamond, SiC, GaN and ZnO were then set aside, as their barriers had been 0.6 to 1.2 eV off in separate checks of changing the contact, and on the other eleven it was 0.30 eV off, against 0.58 eV for predicting none, with barriers that were 0.16 eV too low on average, and nearly 0.4 eV on ZnS, ZnTe and CdTe. The difference between two contacts on one III–V crystal was worse than predicting none, and so was that between two nitrides or other such compounds on Si or Ge. On Ge, counting a later comparison, six of the seven contacts that were calculated under 0.35 eV measure 0.49 to 0.60. The ordered alloys, InAs, GaSb, AlSb, AlP, BP, BAs, BeTe, CdSe, the polar faces of CdS, compound contacts on any of these but Si and Ge, hole barriers, interface energies and the effect of changing the face are unchecked.", "properties": {"electron barrier": {"bar": "missed, with an error in a change of 0.42 eV, against a bar of 0.40 and 1.50 for predicting no change, once two partly finished cases are counted", "least_change_taken_as_resolved": "0.45 eV"}}, "failed": {"a barrier's change between two contacts on one III–V crystal": "an error in a change of 0.22 eV, against a bar of 0.40 and 0.17 for predicting no change", "a barrier's change between two nitrides or other such compounds on Si or Ge": "an error in a change of 0.36 eV, against a bar of 0.40 and 0.26 for predicting no change"}}, "notes": ["every interface is clean and at 0 K; the search lets the outer 3 to 4 Å of each crystal mix, which for a reactive metal can take up most or all of the contact, as that may be only 11 Å thick", "the search is short and can miss the lowest arrangement, and the barriers have no image lowering or band bending", "the k-mesh is shifted to leave out the zone's centre, so states at a band's very edge aren't sampled; a negative barrier means that the Fermi level lies in the band, and its size is rough", "VASP supplied the band edges' small steps from the k-mesh to the true extrema, and the spin–orbit shift", "the two mixed elements' chemical potentials differ as the energies of formation of InP and AlP do, or as nearly as the contact allows", "InAlP₂ is an ordered crystal, which stands for the alloy with equal parts"], "caution": "Some of these results are doubtful; see the notes after them.", "electron_barrier_eV": 1.21, "hole_barrier_eV": 1.02, "hse06_band_gap_eV": 2.23, "interface_energy_J_per_m2": -0.05, "interface_energy_with_no_reservoir_J_per_m2": 0.09, "values_are": "means over the cells", "cells_without_a_result": 0, "barrier_standard_error_eV": 0.2, "barrier_standard_error_is": "from these cells' scatter", "chemical_potentials_against_the_elements_eV": {"In": -0.36, "Al": -1.1, "P": -0.36, "K": 0.0}, "cells": [{"contact_face": "(110)", "contact_strains_percent": [6.6, 6.2], "area_angstrom2": 45.7, "formula": "Al12In14K10P30", "electron_barrier_eV": 1.32, "hole_barrier_eV": 0.91, "interface_energy_J_per_m2": -0.16, "rough_electron_barriers_at_the_semiconductors_upper_and_lower_faces_from_the_field_in_its_middle_eV": [1.42, 1.22], "k_mesh": [6, 4, 1], "largest_force_eV_per_angstrom": 0.04, "relaxation_settled": true, "thickest_mixed_layer_angstrom": 1.1, "contact_atoms": 10, "contact_atoms_over_3.6_angstrom_from_the_semiconductors": 1, "structure_from_the_learned_potential": {"lattice_angstrom": [[0.0, 5.692, 0.0], [-8.024, 0.0, 0.0], [3.961, 0.16, 38.273]], "species": ["P", "P", "K", "K", "In", "In", "P", "P", "P", "P", "Al", "Al", "In", "In", "P", "P", "Al", "P", "Al", "P", "In", "In", "P", "P", "Al", "P", "Al", "P", "In", "In", "P", "P", "Al", "P", "Al", "P", "In", "In", "P", "P", "Al", "P", "Al", "P", "P", "P", "In", "In", "Al", "Al", "P", "P", "P", "P", "In", "In", "K", "K", "P", "P", "K", "K", "K", "K", "K", "K"], "cartesian_positions_angstrom": [[-5.085, 2.75, -14.854], [-2.902, 2.763, -14.851], [-6.045, 5.747, -13.72], [-1.957, 5.756, -13.709], [-5.856, 2.936, -12.063], [-2.145, 2.942, -12.06], [-8.01, 4.252, -12.035], [-4.003, 4.555, -11.837], [-1.991, 1.263, -10.113], [-6.016, 1.265, -10.112], [-8.015, 5.614, -10.09], [-4.004, 5.688, -9.866], [-1.971, 2.822, -8.072], [-6.044, 2.823, -8.071], [-8.019, 4.413, -8.025], [-4.006, 4.343, -7.939], [-4.012, 0.0, -6.018], [-6.018, 1.294, -6.018], [-8.024, 0.0, -6.018], [-2.006, 1.294, -6.018], [-6.018, 2.846, -4.012], [-2.006, 2.846, -4.012], [-4.012, 4.398, -4.012], [-8.024, 4.398, -4.012], [-4.012, 0.0, -2.006], [-6.018, 1.294, -2.006], [-8.024, 0.0, -2.006], [-2.006, 1.294, -2.006], [-6.018, 2.846, 0.0], [-2.006, 2.846, 0.0], [-4.012, 4.398, 0.0], [-8.024, 4.398, 0.0], [-4.012, 0.0, 2.006], [-6.018, 1.294, 2.006], [-8.024, 0.0, 2.006], [-2.006, 1.294, 2.006], [-6.018, 2.846, 4.012], [-2.006, 2.846, 4.012], [-4.012, 4.398, 4.012], [-8.024, 4.398, 4.012], [-4.012, 0.0, 6.018], [-6.018, 1.294, 6.018], [-8.024, 0.0, 6.018], [-2.006, 1.294, 6.018], [-8.029, 4.339, 7.928], [-4.019, 4.409, 8.027], [-5.995, 2.817, 8.082], [-2.044, 2.819, 8.081], [-0.011, 5.684, 9.857], [-4.023, 5.601, 10.103], [-6.016, 1.253, 10.112], [-2.029, 1.252, 10.108], [-8.039, 4.5, 11.785], [-4.022, 4.27, 12.072], [-6.167, 2.911, 12.082], [-1.883, 2.905, 12.083], [-1.947, 5.691, 13.784], [-6.108, 5.691, 13.784], [-1.088, 2.729, 14.846], [-6.951, 2.73, 14.846], [-0.02, 5.608, 16.592], [-4.02, 3.061, 15.329], [-0.03, 2.902, 20.064], [-4.032, 5.979, 19.097], [-0.035, 5.751, 22.092], [-4.047, 3.254, 22.8]]}, "structure_relaxed_in_r2scan": {"lattice_angstrom": [[0.0, 5.692, 0.0], [-8.024, 0.0, 0.0], [3.963, 0.167, 38.259]], "species": ["P", "P", "K", "K", "In", "In", "P", "P", "P", "P", "Al", "Al", "In", "In", "P", "P", "Al", "P", "Al", "P", "In", "In", "P", "P", "Al", "P", "Al", "P", "In", "In", "P", "P", "Al", "P", "Al", "P", "In", "In", "P", "P", "Al", "P", "Al", "P", "P", "P", "In", "In", "Al", "Al", "P", "P", "P", "P", "In", "In", "K", "K", "P", "P", "K", "K", "K", "K", "K", "K"], "cartesian_positions_angstrom": [[-5.094, 2.764, -14.848], [-2.899, 2.768, -14.845], [-6.058, 5.754, -13.721], [-1.941, 5.76, -13.712], [-5.843, 2.939, -12.035], [-2.156, 2.943, -12.033], [-8.011, 4.237, -12.051], [-4.001, 4.569, -11.857], [-1.989, 1.254, -10.112], [-6.016, 1.254, -10.111], [-8.014, 5.595, -10.093], [-4.003, 5.677, -9.865], [-1.968, 2.817, -8.064], [-6.047, 2.817, -8.064], [-8.019, 4.405, -8.031], [-4.007, 4.331, -7.946], [-4.012, 0.0, -6.018], [-6.018, 1.294, -6.018], [-8.024, 0.0, -6.018], [-2.006, 1.294, -6.018], [-6.018, 2.846, -4.012], [-2.006, 2.846, -4.012], [-4.012, 4.398, -4.012], [-8.024, 4.398, -4.012], [-4.012, 0.0, -2.006], [-6.018, 1.294, -2.006], [-8.024, 0.0, -2.006], [-2.006, 1.294, -2.006], [-6.018, 2.846, 0.0], [-2.006, 2.846, 0.0], [-4.012, 4.398, 0.0], [-8.024, 4.398, 0.0], [-4.012, 0.0, 2.006], [-6.018, 1.294, 2.006], [-8.024, 0.0, 2.006], [-2.006, 1.294, 2.006], [-6.018, 2.846, 4.012], [-2.006, 2.846, 4.012], [-4.012, 4.398, 4.012], [-8.024, 4.398, 4.012], [-4.012, 0.0, 6.018], [-6.018, 1.294, 6.018], [-8.024, 0.0, 6.018], [-2.006, 1.294, 6.018], [-8.029, 4.33, 7.936], [-4.018, 4.401, 8.031], [-5.991, 2.815, 8.073], [-2.044, 2.816, 8.073], [-0.009, 5.676, 9.859], [-4.021, 5.591, 10.101], [-6.016, 1.249, 10.112], [-2.027, 1.249, 10.111], [-8.036, 4.523, 11.816], [-4.024, 4.271, 12.086], [-6.174, 2.923, 12.05], [-1.874, 2.922, 12.051], [-1.963, 5.712, 13.776], [-6.088, 5.713, 13.775], [-1.099, 2.759, 14.856], [-6.949, 2.761, 14.856], [-0.016, 5.581, 16.552], [-4.024, 3.058, 15.301], [-0.029, 2.89, 20.112], [-4.032, 6.021, 19.048], [-0.031, 5.742, 22.114], [-4.046, 3.24, 22.778]]}}, {"contact_face": "(100)", "contact_strains_percent": [6.6, 0.1], "area_angstrom2": 91.3, "formula": "Al24In24K20P51", "electron_barrier_eV": 0.83, "hole_barrier_eV": 1.4, "interface_energy_J_per_m2": -0.02, "rough_electron_barriers_at_the_semiconductors_upper_and_lower_faces_from_the_field_in_its_middle_eV": [1.08, 0.58], "k_mesh": [6, 2, 1], "largest_force_eV_per_angstrom": 0.107, "relaxation_settled": true, "thickest_mixed_layer_angstrom": 3.4, "contact_atoms": 20, "contact_atoms_over_3.6_angstrom_from_the_semiconductors": 6, "structure_from_the_learned_potential": {"lattice_angstrom": [[0.0, 5.692, 0.0], [-16.047, 0.0, 0.0], [-5.936, -2.721, 38.607]], "species": ["K", "K", "K", "K", "K", "K", "P", "P", "P", "In", "In", "K", "P", "P", "P", "P", "Al", "Al", "Al", "Al", "In", "In", "In", "In", "P", "P", "P", "P", "Al", "P", "Al", "P", "Al", "P", "Al", "P", "In", "In", "In", "In", "P", "P", "P", "P", "Al", "P", "Al", "P", "Al", "P", "Al", "P", "In", "In", "In", "In", "P", "P", "P", "P", "Al", "P", "Al", "P", "Al", "P", "Al", "P", "In", "In", "In", "In", "P", "P", "P", "P", "Al", "P", "Al", "P", "Al", "P", "Al", "P", "P", "P", "P", "P", "In", "In", "In", "In", "Al", "Al", "Al", "Al", "P", "P", "P", "P", "K", "In", "P", "P", "P", "In", "K", "K", "K", "P", "K", "K", "K", "K", "K", "K", "K", "K", "K"], "cartesian_positions_angstrom": [[-3.715, 4.561, -15.972], [-9.314, 4.558, -15.152], [-14.684, 4.565, -15.125], [-11.998, 1.518, -13.538], [-1.141, 1.657, -13.237], [-6.814, 1.661, -13.223], [-7.763, 4.521, -12.167], [-0.25, 4.513, -12.172], [-12.028, 4.45, -12.115], [-14.239, 3.38, -11.492], [-9.819, 3.384, -11.487], [-3.989, 3.717, -11.403], [-2.092, 1.386, -10.192], [-5.917, 1.39, -10.189], [-9.957, 1.3, -10.094], [-14.102, 1.299, -10.095], [-0.144, 5.689, -10.099], [-7.866, 5.695, -10.096], [-12.03, 5.745, -10.068], [-4.007, 0.461, -9.313], [-1.91, 2.817, -8.054], [-6.102, 2.82, -8.051], [-10.033, 2.845, -8.007], [-14.032, 2.844, -8.007], [-12.032, 4.426, -8.063], [-16.023, 4.427, -8.06], [-8.038, 4.428, -8.06], [-4.005, 4.298, -7.938], [-12.035, 0.0, -6.018], [-14.041, 1.294, -6.018], [-8.024, 0.0, -6.018], [-10.03, 1.294, -6.018], [-4.012, 0.0, -6.018], [-6.018, 1.294, -6.018], [-16.047, 0.0, -6.018], [-2.006, 1.294, -6.018], [-14.041, 2.846, -4.012], [-10.03, 2.846, -4.012], [-6.018, 2.846, -4.012], [-2.006, 2.846, -4.012], [-12.035, 4.398, -4.012], [-8.024, 4.398, -4.012], [-4.012, 4.398, -4.012], [-16.047, 4.398, -4.012], [-12.035, 0.0, -2.006], [-14.041, 1.294, -2.006], [-8.024, 0.0, -2.006], [-10.03, 1.294, -2.006], [-4.012, 0.0, -2.006], [-6.018, 1.294, -2.006], [-16.047, 0.0, -2.006], [-2.006, 1.294, -2.006], [-14.041, 2.846, 0.0], [-10.03, 2.846, 0.0], [-6.018, 2.846, 0.0], [-2.006, 2.846, 0.0], [-12.035, 4.398, 0.0], [-8.024, 4.398, 0.0], [-4.012, 4.398, 0.0], [-16.047, 4.398, 0.0], [-12.035, 0.0, 2.006], [-14.041, 1.294, 2.006], [-8.024, 0.0, 2.006], [-10.03, 1.294, 2.006], [-4.012, 0.0, 2.006], [-6.018, 1.294, 2.006], [-16.047, 0.0, 2.006], [-2.006, 1.294, 2.006], [-14.041, 2.846, 4.012], [-10.03, 2.846, 4.012], [-6.018, 2.846, 4.012], [-2.006, 2.846, 4.012], [-12.035, 4.398, 4.012], [-8.024, 4.398, 4.012], [-4.012, 4.398, 4.012], [-16.047, 4.398, 4.012], [-12.035, 0.0, 6.018], [-14.041, 1.294, 6.018], [-8.024, 0.0, 6.018], [-10.03, 1.294, 6.018], [-4.012, 0.0, 6.018], [-6.018, 1.294, 6.018], [-16.047, 0.0, 6.018], [-2.006, 1.294, 6.018], [-4.005, 4.268, 7.898], [-16.005, 4.407, 8.02], [-8.068, 4.437, 8.049], [-12.061, 4.429, 8.058], [-10.08, 2.841, 8.029], [-6.121, 2.857, 8.025], [-1.88, 2.802, 8.071], [-14.042, 2.784, 8.139], [-4.014, 0.437, 9.26], [-7.878, 5.753, 10.062], [-0.075, 5.583, 10.111], [-12.133, 5.708, 10.109], [-5.905, 1.421, 10.116], [-2.08, 1.279, 10.118], [-9.984, 1.312, 10.12], [-14.133, 1.318, 10.24], [-3.649, 3.722, 11.342], [-9.826, 3.482, 11.466], [-0.399, 4.321, 12.028], [-7.73, 4.58, 12.134], [-12.071, 4.377, 12.082], [-14.313, 2.981, 12.323], [-6.734, 1.731, 13.047], [-1.141, 1.486, 13.131], [-11.446, 1.412, 13.406], [-14.321, 1.944, 14.804], [-0.119, 4.637, 15.117], [-8.009, 4.581, 15.407], [-12.752, 4.681, 15.303], [-14.957, 1.863, 17.869], [-10.106, 1.81, 18.136], [-4.233, 1.855, 17.283], [-1.816, 4.708, 20.43], [-12.75, 4.689, 20.668], [-6.764, 4.684, 20.222]]}, "structure_relaxed_in_r2scan": {"lattice_angstrom": [[0.0, 5.692, 0.0], [-16.047, 0.0, 0.0], [-5.933, -2.771, 38.829]], "species": ["K", "K", "K", "K", "K", "K", "P", "P", "P", "In", "In", "K", "P", "P", "P", "P", "Al", "Al", "Al", "Al", "In", "In", "In", "In", "P", "P", "P", "P", "Al", "P", "Al", "P", "Al", "P", "Al", "P", "In", "In", "In", "In", "P", "P", "P", "P", "Al", "P", "Al", "P", "Al", "P", "Al", "P", "In", "In", "In", "In", "P", "P", "P", "P", "Al", "P", "Al", "P", "Al", "P", "Al", "P", "In", "In", "In", "In", "P", "P", "P", "P", "Al", "P", "Al", "P", "Al", "P", "Al", "P", "P", "P", "P", "P", "In", "In", "In", "In", "Al", "Al", "Al", "Al", "P", "P", "P", "P", "K", "In", "P", "P", "P", "In", "K", "K", "K", "P", "K", "K", "K", "K", "K", "K", "K", "K", "K"], "cartesian_positions_angstrom": [[-3.746, 4.617, -16.061], [-9.24, 4.622, -15.05], [-14.736, 4.593, -15.13], [-12.038, 1.48, -13.626], [-1.212, 1.66, -13.26], [-6.777, 1.643, -13.258], [-7.709, 4.509, -12.12], [-0.252, 4.523, -12.156], [-12.016, 4.434, -12.089], [-14.233, 3.34, -11.548], [-9.778, 3.228, -11.701], [-4.068, 3.707, -11.437], [-2.086, 1.379, -10.184], [-5.934, 1.364, -10.164], [-9.963, 1.28, -10.078], [-14.09, 1.281, -10.088], [-0.132, 5.679, -10.107], [-7.893, 5.657, -10.092], [-12.018, 5.71, -10.07], [-4.005, 0.462, -9.323], [-1.909, 2.822, -8.068], [-6.107, 2.823, -8.063], [-10.035, 2.837, -8.04], [-14.028, 2.838, -8.031], [-12.033, 4.418, -8.044], [-16.023, 4.43, -8.051], [-8.042, 4.424, -8.036], [-4.006, 4.3, -7.942], [-12.035, 0.0, -6.018], [-14.041, 1.294, -6.018], [-8.024, 0.0, -6.018], [-10.03, 1.294, -6.018], [-4.012, 0.0, -6.018], [-6.018, 1.294, -6.018], [-16.047, 0.0, -6.018], [-2.006, 1.294, -6.018], [-14.041, 2.846, -4.012], [-10.03, 2.846, -4.012], [-6.018, 2.846, -4.012], [-2.006, 2.846, -4.012], [-12.035, 4.398, -4.012], [-8.024, 4.398, -4.012], [-4.012, 4.398, -4.012], [-16.047, 4.398, -4.012], [-12.035, 0.0, -2.006], [-14.041, 1.294, -2.006], [-8.024, 0.0, -2.006], [-10.03, 1.294, -2.006], [-4.012, 0.0, -2.006], [-6.018, 1.294, -2.006], [-16.047, 0.0, -2.006], [-2.006, 1.294, -2.006], [-14.041, 2.846, 0.0], [-10.03, 2.846, 0.0], [-6.018, 2.846, 0.0], [-2.006, 2.846, 0.0], [-12.035, 4.398, 0.0], [-8.024, 4.398, 0.0], [-4.012, 4.398, 0.0], [-16.047, 4.398, 0.0], [-12.035, 0.0, 2.006], [-14.041, 1.294, 2.006], [-8.024, 0.0, 2.006], [-10.03, 1.294, 2.006], [-4.012, 0.0, 2.006], [-6.018, 1.294, 2.006], [-16.047, 0.0, 2.006], [-2.006, 1.294, 2.006], [-14.041, 2.846, 4.012], [-10.03, 2.846, 4.012], [-6.018, 2.846, 4.012], [-2.006, 2.846, 4.012], [-12.035, 4.398, 4.012], [-8.024, 4.398, 4.012], [-4.012, 4.398, 4.012], [-16.047, 4.398, 4.012], [-12.035, 0.0, 6.018], [-14.041, 1.294, 6.018], [-8.024, 0.0, 6.018], [-10.03, 1.294, 6.018], [-4.012, 0.0, 6.018], [-6.018, 1.294, 6.018], [-16.047, 0.0, 6.018], [-2.006, 1.294, 6.018], [-4.005, 4.278, 7.911], [-16.001, 4.4, 8.006], [-8.068, 4.436, 8.047], [-12.059, 4.424, 8.046], [-10.074, 2.837, 8.038], [-6.118, 2.86, 8.035], [-1.886, 2.807, 8.078], [-14.036, 2.784, 8.136], [-4.01, 0.448, 9.273], [-7.876, 5.738, 10.074], [-0.071, 5.579, 10.094], [-12.128, 5.702, 10.096], [-5.911, 1.413, 10.117], [-2.068, 1.279, 10.118], [-9.986, 1.299, 10.114], [-14.128, 1.303, 10.214], [-3.628, 3.738, 11.373], [-9.847, 3.481, 11.447], [-0.392, 4.324, 11.998], [-7.768, 4.592, 12.15], [-12.089, 4.379, 12.065], [-14.317, 2.948, 12.303], [-6.688, 1.74, 13.053], [-1.178, 1.492, 13.155], [-11.414, 1.402, 13.41], [-14.318, 1.938, 14.738], [-0.098, 4.655, 15.089], [-7.872, 4.602, 15.431], [-12.715, 4.654, 15.289], [-14.923, 1.854, 17.775], [-10.154, 1.815, 18.194], [-4.128, 1.839, 17.332], [-1.799, 4.717, 20.509], [-12.854, 4.7, 20.799], [-6.676, 4.67, 20.313]]}}, {"contact_face": "(100)", "contact_strains_percent": [6.2, 0.5], "area_angstrom2": 91.3, "formula": "Al24In26K18P53", "electron_barrier_eV": 1.49, "hole_barrier_eV": 0.74, "interface_energy_J_per_m2": 0.02, "rough_electron_barriers_at_the_semiconductors_upper_and_lower_faces_from_the_field_in_its_middle_eV": [1.92, 1.06], "k_mesh": [4, 2, 1], "largest_force_eV_per_angstrom": 0.035, "relaxation_settled": true, "thickest_mixed_layer_angstrom": 2.3, "contact_atoms": 18, "contact_atoms_over_3.6_angstrom_from_the_semiconductors": 4, "structure_from_the_learned_potential": {"lattice_angstrom": [[-8.024, 0.0, 0.0], [-4.012, -11.384, 0.0], [2.824, 2.523, 37.62]], "species": ["K", "K", "P", "K", "K", "K", "K", "In", "In", "P", "P", "P", "P", "In", "In", "P", "P", "P", "Al", "Al", "Al", "P", "Al", "In", "In", "In", "In", "P", "P", "P", "P", "Al", "P", "Al", "P", "Al", "P", "Al", "P", "In", "In", "In", "In", "P", "P", "P", "P", "Al", "P", "Al", "P", "Al", "P", "Al", "P", "In", "In", "In", "In", "P", "P", "P", "P", "Al", "P", "Al", "P", "Al", "P", "Al", "P", "In", "In", "In", "In", "P", "P", "P", "P", "Al", "P", "Al", "P", "Al", "P", "Al", "P", "P", "P", "In", "P", "P", "In", "In", "In", "Al", "P", "Al", "Al", "Al", "P", "P", "P", "K", "In", "P", "P", "P", "In", "K", "K", "K", "P", "K", "K", "K", "K", "K", "K", "K", "K"], "cartesian_positions_angstrom": [[-4.763, -7.7, -16.292], [-3.838, -2.799, -15.173], [-7.164, -8.776, -14.737], [-9.598, -6.384, -14.49], [-1.649, -0.019, -14.189], [-6.492, -5.068, -13.522], [-9.61, -10.677, -13.506], [-1.73, -3.208, -12.452], [-6.272, -8.422, -12.322], [-4.159, -6.858, -12.245], [-7.92, -1.284, -12.058], [-3.709, -1.347, -12.093], [-8.159, -6.834, -11.791], [-5.827, -2.387, -11.456], [-10.224, -8.064, -11.369], [-5.961, -10.012, -10.234], [-2.039, -4.339, -10.079], [-9.999, -10.166, -10.05], [-4.019, -5.676, -10.098], [-3.859, -0.018, -10.116], [-8.048, -0.041, -10.068], [-6.026, -4.401, -9.996], [-8.103, -5.628, -9.845], [-5.983, -8.578, -8.098], [-2.045, -2.847, -8.056], [-10.008, -8.548, -7.992], [-6.021, -2.797, -7.969], [-3.996, -6.987, -8.066], [-4.011, -1.241, -8.048], [-8.059, -1.282, -8.02], [-7.987, -7.019, -7.945], [-8.024, -5.692, -6.018], [-10.03, -10.09, -6.018], [-4.012, -5.692, -6.018], [-6.018, -10.09, -6.018], [-4.012, 0.0, -6.018], [-6.018, -4.398, -6.018], [-8.024, 0.0, -6.018], [-2.006, -4.398, -6.018], [-10.03, -8.538, -4.012], [-6.018, -8.538, -4.012], [-6.018, -2.846, -4.012], [-2.006, -2.846, -4.012], [-8.024, -6.986, -4.012], [-4.012, -6.986, -4.012], [-4.012, -1.294, -4.012], [-8.024, -1.294, -4.012], [-8.024, -5.692, -2.006], [-10.03, -10.09, -2.006], [-4.012, -5.692, -2.006], [-6.018, -10.09, -2.006], [-4.012, 0.0, -2.006], [-6.018, -4.398, -2.006], [-8.024, 0.0, -2.006], [-2.006, -4.398, -2.006], [-10.03, -8.538, 0.0], [-6.018, -8.538, 0.0], [-6.018, -2.846, 0.0], [-2.006, -2.846, 0.0], [-8.024, -6.986, 0.0], [-4.012, -6.986, 0.0], [-4.012, -1.294, 0.0], [-8.024, -1.294, 0.0], [-8.024, -5.692, 2.006], [-10.03, -10.09, 2.006], [-4.012, -5.692, 2.006], [-6.018, -10.09, 2.006], [-4.012, 0.0, 2.006], [-6.018, -4.398, 2.006], [-8.024, 0.0, 2.006], [-2.006, -4.398, 2.006], [-10.03, -8.538, 4.012], [-6.018, -8.538, 4.012], [-6.018, -2.846, 4.012], [-2.006, -2.846, 4.012], [-8.024, -6.986, 4.012], [-4.012, -6.986, 4.012], [-4.012, -1.294, 4.012], [-8.024, -1.294, 4.012], [-8.024, -5.692, 6.018], [-10.03, -10.09, 6.018], [-4.012, -5.692, 6.018], [-6.018, -10.09, 6.018], [-4.012, 0.0, 6.018], [-6.018, -4.398, 6.018], [-8.024, 0.0, 6.018], [-2.006, -4.398, 6.018], [-7.943, -7.042, 7.88], [-4.095, -6.968, 8.001], [-10.055, -8.342, 7.852], [-4.008, -1.293, 8.057], [-8.041, -1.264, 8.121], [-5.992, -8.644, 8.084], [-6.015, -2.875, 8.12], [-2.011, -2.95, 8.14], [-7.916, -5.776, 9.853], [-10.002, -9.704, 9.896], [-4.225, 0.134, 10.021], [-11.872, -11.11, 10.026], [-4.086, -5.79, 10.103], [-6.034, -4.399, 10.112], [-1.968, -4.602, 10.15], [-6.114, -10.052, 10.248], [-1.965, -1.89, 11.493], [-6.948, -7.73, 11.596], [-4.902, -0.89, 12.087], [-4.383, -7.054, 12.187], [-7.043, -0.366, 12.306], [-10.528, -8.967, 12.319], [-5.838, -3.713, 13.028], [-9.7, -5.631, 13.066], [-5.971, -10.556, 13.382], [-8.391, -8.408, 13.807], [-5.441, 0.153, 14.986], [-5.668, -7.161, 15.075], [-1.066, 0.606, 17.915], [-9.327, -7.703, 16.901], [-3.109, -3.324, 17.06], [-7.102, -3.44, 18.16], [-4.925, 0.079, 20.098], [-5.387, -7.084, 20.1]]}, "structure_relaxed_in_r2scan": {"lattice_angstrom": [[-8.024, 0.0, 0.0], [-4.012, -11.384, 0.0], [2.809, 2.505, 37.628]], "species": ["K", "K", "P", "K", "K", "K", "K", "In", "In", "P", "P", "P", "P", "In", "In", "P", "P", "P", "Al", "Al", "Al", "P", "Al", "In", "In", "In", "In", "P", "P", "P", "P", "Al", "P", "Al", "P", "Al", "P", "Al", "P", "In", "In", "In", "In", "P", "P", "P", "P", "Al", "P", "Al", "P", "Al", "P", "Al", "P", "In", "In", "In", "In", "P", "P", "P", "P", "Al", "P", "Al", "P", "Al", "P", "Al", "P", "In", "In", "In", "In", "P", "P", "P", "P", "Al", "P", "Al", "P", "Al", "P", "Al", "P", "P", "P", "In", "P", "P", "In", "In", "In", "Al", "P", "Al", "Al", "Al", "P", "P", "P", "K", "In", "P", "P", "P", "In", "K", "K", "K", "P", "K", "K", "K", "K", "K", "K", "K", "K"], "cartesian_positions_angstrom": [[-4.786, -7.67, -16.291], [-3.866, -2.801, -15.172], [-7.158, -8.802, -14.722], [-9.6, -6.387, -14.512], [-1.646, -0.051, -14.228], [-6.45, -5.062, -13.524], [-9.627, -10.678, -13.512], [-1.739, -3.195, -12.42], [-6.281, -8.442, -12.311], [-4.159, -6.887, -12.229], [-7.918, -1.287, -12.082], [-3.72, -1.365, -12.114], [-8.158, -6.829, -11.817], [-5.836, -2.401, -11.441], [-10.208, -8.087, -11.368], [-5.974, -10.024, -10.232], [-2.047, -4.347, -10.077], [-9.998, -10.176, -10.045], [-4.019, -5.695, -10.09], [-3.865, -0.041, -10.119], [-8.053, -0.049, -10.086], [-6.03, -4.42, -9.995], [-8.11, -5.638, -9.855], [-5.984, -8.587, -8.095], [-2.043, -2.85, -8.048], [-10.009, -8.554, -7.993], [-6.02, -2.804, -7.973], [-3.998, -6.995, -8.062], [-4.01, -1.251, -8.047], [-8.057, -1.285, -8.03], [-7.99, -7.026, -7.953], [-8.024, -5.692, -6.018], [-10.03, -10.09, -6.018], [-4.012, -5.692, -6.018], [-6.018, -10.09, -6.018], [-4.012, 0.0, -6.018], [-6.018, -4.398, -6.018], [-8.024, 0.0, -6.018], [-2.006, -4.398, -6.018], [-10.03, -8.538, -4.012], [-6.018, -8.538, -4.012], [-6.018, -2.846, -4.012], [-2.006, -2.846, -4.012], [-8.024, -6.986, -4.012], [-4.012, -6.986, -4.012], [-4.012, -1.294, -4.012], [-8.024, -1.294, -4.012], [-8.024, -5.692, -2.006], [-10.03, -10.09, -2.006], [-4.012, -5.692, -2.006], [-6.018, -10.09, -2.006], [-4.012, 0.0, -2.006], [-6.018, -4.398, -2.006], [-8.024, 0.0, -2.006], [-2.006, -4.398, -2.006], [-10.03, -8.538, 0.0], [-6.018, -8.538, 0.0], [-6.018, -2.846, 0.0], [-2.006, -2.846, 0.0], [-8.024, -6.986, 0.0], [-4.012, -6.986, 0.0], [-4.012, -1.294, 0.0], [-8.024, -1.294, 0.0], [-8.024, -5.692, 2.006], [-10.03, -10.09, 2.006], [-4.012, -5.692, 2.006], [-6.018, -10.09, 2.006], [-4.012, 0.0, 2.006], [-6.018, -4.398, 2.006], [-8.024, 0.0, 2.006], [-2.006, -4.398, 2.006], [-10.03, -8.538, 4.012], [-6.018, -8.538, 4.012], [-6.018, -2.846, 4.012], [-2.006, -2.846, 4.012], [-8.024, -6.986, 4.012], [-4.012, -6.986, 4.012], [-4.012, -1.294, 4.012], [-8.024, -1.294, 4.012], [-8.024, -5.692, 6.018], [-10.03, -10.09, 6.018], [-4.012, -5.692, 6.018], [-6.018, -10.09, 6.018], [-4.012, 0.0, 6.018], [-6.018, -4.398, 6.018], [-8.024, 0.0, 6.018], [-2.006, -4.398, 6.018], [-7.942, -7.033, 7.892], [-4.091, -6.972, 8.01], [-10.047, -8.343, 7.842], [-4.001, -1.303, 8.056], [-8.036, -1.268, 8.129], [-5.995, -8.638, 8.07], [-6.01, -2.877, 8.118], [-2.0, -2.955, 8.135], [-7.906, -5.755, 9.861], [-9.998, -9.704, 9.898], [-4.221, 0.138, 9.982], [-11.874, -11.104, 10.012], [-4.061, -5.791, 10.108], [-6.004, -4.402, 10.121], [-1.963, -4.592, 10.163], [-6.117, -10.044, 10.239], [-1.962, -1.881, 11.47], [-6.92, -7.752, 11.572], [-4.91, -0.898, 12.048], [-4.355, -7.064, 12.198], [-7.052, -0.358, 12.3], [-10.509, -8.99, 12.32], [-5.827, -3.692, 13.017], [-9.695, -5.621, 13.07], [-5.938, -10.545, 13.354], [-8.364, -8.411, 13.81], [-5.462, 0.12, 14.972], [-5.673, -7.16, 15.05], [-1.081, 0.559, 17.928], [-9.327, -7.703, 16.847], [-3.094, -3.312, 17.085], [-7.101, -3.411, 18.19], [-4.964, 0.039, 20.114], [-5.376, -7.085, 20.121]]}}], "notes_on_the_results": {"notes": ["in cell 1 the two interfaces together are rich in the semiconductor's anions, as the search could choose among a face's endings and add atoms; a real contact with fewer to draw on could have another barrier", "in 2 of its 3 cells the two crystals have mixed, so the interface isn't abrupt: the barrier there is that of the mixed layer found, and not of the contact's own crystal and face, and the interface energy includes the heat of that reaction, as far as this thin cell and short search let it go", "the search could add or remove atoms at the chemical potentials given, as if from a reservoir, and the interface energy includes what that gained; had the two crystals been their only source, with pure elements left over or the alloy's proportions shifted, the same cells would give 0.09 J/m², or less if those elements reacted in turn", "in cell 3 the thin contact has sheared, changed its structure or lost its order, as most atoms in its middle have left its crystal's sites, and the interface energy includes what that gained"]}, "run_times": ["structure search with the learned potential PET-MAD, 3 runs (66 to 121 atoms): 491 to 851 s each on 16 vCPUs (AMD EPYC).", "r²SCAN relaxation in our DFT code, 3 runs (66 to 121 atoms): 64 to 313 s each on 16 vCPUs (AMD EPYC, Intel Xeon).", "r²SCAN single point in our DFT code (66 atoms): 191 s on 16 vCPUs (AMD EPYC).", "r²SCAN single point in our DFT code, 2 runs (119 to 121 atoms): 170 to 173 s each on 16 vCPUs (AMD EPYC, Intel Xeon)."]}